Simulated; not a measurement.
{"formula": "Sr2Pt2ZnAl", "space_group": "Ibam", "property": "Bader charges", "method": {"name": "r²SCAN, with Bader's analysis of the density", "program": "our DFT code", "known_error": "In our tests on over 100 crystals, our DFT code's and VASP's mean charges of an element differed by 0.01 e in the median, and by about 0.3 e at most, in perchlorates, where our DFT code's match a calculation with all the electrons."}, "notes": ["A Bader charge is not an oxidation state: in a salt it's usually smaller, and in an alloy it also counts how the atoms share the space.", "Our own script averages the atoms' charges, and gives any maximum of the density on a bond between two like atoms of a non-metal or metalloid to those atoms.", "Electrons between the atoms, as in an electride, count as an atom's unless the density has a maximum there.", "The values leave out spin–orbit coupling."], "structure": {"cell": {"a": 6.186, "b": 14.471, "c": 6.206}, "sites": [["Sr", "8j", 0.2425, 0.1706, 0], ["Pt", "8j", 0.2365, 0.4074, 0], ["Zn", "4a", 0, 0, 0.25], ["Al", "4b", 0.5, 0, 0.25]], "relaxed_in": "r²SCAN", "starting_structure": "a calculated one from the Alexandria database"}, "values": {"mean_charges_e": {"Sr": 1.33, "Pt": -2.36, "Zn": 0.26, "Al": 1.8}, "mean_basin_volumes_Å3": {"Sr": 20.7, "Pt": 37.4, "Zn": 15.0, "Al": 7.7}}, "ground_state": {"method": "r²SCAN", "program": "our DFT code", "energy_above_hull_meV_per_atom": 14, "magnetic_order": "none"}, "run_times": {"this_property": ["Our DFT code, r²SCAN single point with Bader charges (12 atoms, 320 k-points): 16 s on 16 vCPUs (AMD EPYC)."]}}